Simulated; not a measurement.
{"material": "amorphous Si₆₇B₂₁Zr₁₂ oxynitride with 9% N", "family": "silicate glasses and oxynitrides", "design": {"base": "Si", "second": "B", "second_percent": 21, "third": "Zr", "third_percent": 12, "fourth": null, "fourth_percent": 0, "nitrogen": 9}, "nominal_atomic_percent": {"B": 7.46, "N": 5.8, "O": 58.65, "Si": 23.81, "Zr": 4.27}, "method": "One cell of this glass, which learned potentials quenched from the melt and DFT then relaxed. One cell's values scatter about the glass's. Springs kept the hot anions from pairing. So fast a quench leaves more disorder than a real glass has, and the composition may really crystallise or unmix. VASP then calculated the cells in r²SCAN+rVV10 at one k-point, without spin. A cell counts as relaxed if no force is over 0.15 eV/Å. A learned potential proposes how the ions follow a strain or a field, and directions in which it slides are pinned. That can leave one cell's modulus a fifth too high. The moduli are Voigt's averages, an upper bound. Neighbours are counted within 1.32 times the cation's usual distance to its three nearest anions, and their means are over the cations. The mean bond length averages each kind of bond's median. The formation energy is from the elements' crystals and molecules, whose runs had their own cutoff and k-meshes, with no correction. The electrons' responses are plain r²SCAN's. The spectrum is of independent electrons on a finer mesh, with the empty bands raised by HSE06's shift. Tauc's line is fitted where α is 30,000 to 200,000 per cm, and no gap is given where it ends well below the cells' lowest transitions. The index is at 633 nm, from ε∞ in a finite field, with that spectrum's dispersion.", "check_against_measurements": {"summary": "Against measurements on dense films and bulk glasses of oxides and oxynitrides, this method's mean error, and its root-mean-square error in a change, were: density 1% low and 5% (45 cases); Young's modulus 18% low and 21% (29 cases); index 1% high and 3% (34 cases); dielectric constant κ 3% low and 37% (76 cases); Tauc gap 13% low and 23% (31 cases, and 1 with no value). Over amorphous materials of all sorts, they were 1% high and 2% for 50 bond lengths, and 1% high and 13% for 53 coordination numbers. No formation energy or thermal conductivity was compared.", "properties": {"density": {"bar": "met", "least_change_taken_as_resolved": "12%"}, "Young's modulus": {"bar": "missed, with an error in a change of 21% (23% among films), against a bar of 11% and 64% for predicting no change", "least_change_taken_as_resolved": "26%"}, "refractive index": {"bar": "missed, with an error in a change of 4.1% among films, against a bar of 3.5% and 19% for predicting no change", "least_change_taken_as_resolved": "7%"}, "dielectric constant κ": {"bar": "missed, with an error in a change of 37% (45% among films), against a bar of 15% and 90% for predicting no change", "least_change_taken_as_resolved": "57%"}, "Tauc gap": {"bar": "missed, with an error in a change of 23%, against a bar of 9% and 39% for predicting no change", "least_change_taken_as_resolved": "26%"}, "mean bond length": {"bar": "missed, with an error in a change of 2.7% among films, against a bar of 2% and 22% for predicting no change", "least_change_taken_as_resolved": "4%"}, "mean coordination number": {"bar": "missed, with an error in a change of 13% (15% among films), against a bar of 10% and 69% for predicting no change", "least_change_taken_as_resolved": "17%"}}}, "caution": "Some of these results are doubtful; see the notes after them.", "atoms_in_the_cell": {"B": 8, "N": 6, "O": 59, "Si": 24, "Zr": 4}, "density_g_per_cm3": 2.522, "youngs_modulus_gpa": 71.614, "mean_coordination": 3.861, "mean_bond_length_angstrom": 1.648, "formation_energy_ev_per_atom": -2.739, "static_dielectric_constant": 5.02, "refractive_index": 1.583, "tauc_gap_ev": 6.262, "bulk_modulus_gpa": 54.552, "shear_modulus_gpa": 27.948, "electronic_dielectric_constant": 2.466, "hse06_gap_between_levels_at_gamma_ev": 5.436, "failures": [], "structure_from_the_learned_potential": {"cubic_cell_side_angstrom": 11.22, "positions_angstrom": {"B": [[9.279, 2.964, 4.853], [6.329, 0.061, 2.453], [3.643, 7.022, 9.398], [3.184, 7.051, 4.791], [9.529, 7.991, 6.391], [0.69, 11.059, 5.493], [0.094, 8.971, 9.427], [8.08, 1.65, 6.691]], "N": [[7.127, 0.215, 1.306], [8.335, 1.943, 5.293], [7.483, 2.465, 7.687], [7.511, 0.971, 10.249], [2.785, 3.07, 9.054], [7.523, 5.104, 8.213]], "O": [[4.36, 0.595, 8.99], [5.364, 10.28, 10.876], [8.896, 6.797, 6.547], [8.075, 3.367, 10.14], [4.858, 4.101, 2.424], [5.451, 6.604, 1.897], [9.507, 0.64, 3.258], [5.366, 3.585, 8.887], [0.055, 7.522, 3.203], [11.182, 5.63, 5.108], [6.279, 6.86, 6.583], [10.352, 3.203, 5.64], [1.217, 1.09, 5.534], [7.442, 4.91, 2.196], [5.687, 2.397, 0.66], [10.675, 8.099, 5.685], [3.789, 1.826, 6.76], [9.94, 4.59, 1.349], [6.692, 0.769, 3.556], [9.18, 3.611, 3.662], [4.461, 8.046, 9.062], [9.658, 5.466, 10.046], [3.133, 9.936, 7.518], [9.925, 1.912, 8.871], [1.012, 8.258, 0.857], [0.891, 0.88, 2.241], [0.647, 10.332, 6.655], [1.907, 7.374, 5.117], [3.754, 7.576, 3.657], [9.648, 7.625, 1.101], [5.662, 4.299, 6.39], [7.745, 7.661, 8.756], [1.796, 0.892, 8.318], [3.98, 8.627, 1.163], [3.854, 5.741, 8.945], [8.292, 2.584, 1.415], [9.025, 9.121, 6.973], [7.99, 10.43, 5.027], [0.245, 10.523, 4.339], [0.125, 3.475, 10.577], [0.702, 5.805, 0.128], [10.393, 8.186, 9.641], [3.228, 1.133, 3.46], [4.122, 4.342, 11.094], [1.757, 3.789, 5.125], [8.46, 0.416, 7.227], [6.057, 5.625, 4.239], [6.438, 9.97, 7.295], [10.635, 9.882, 1.999], [5.213, 10.499, 2.411], [2.815, 6.407, 1.487], [3.089, 11.102, 1.035], [3.019, 2.464, 1.306], [0.519, 4.182, 7.449], [3.903, 6.243, 5.633], [1.037, 9.79, 9.173], [7.364, 5.95, 10.846], [2.529, 7.291, 10.174], [7.818, 9.398, 10.771]], "Si": [[5.457, 5.776, 5.715], [7.02, 10.725, 11.008], [1.794, 6.937, 0.341], [7.912, 10.223, 6.648], [3.968, 4.204, 9.478], [3.366, 1.665, 8.331], [1.699, 10.535, 7.843], [10.905, 8.292, 1.819], [7.193, 1.779, 0.576], [4.015, 7.307, 2.087], [8.173, 0.62, 4.222], [8.074, 4.947, 9.817], [4.402, 3.303, 1.069], [0.36, 4.253, 5.83], [0.349, 7.15, 4.744], [8.717, 3.937, 2.165], [2.521, 1.073, 2.007], [6.478, 3.845, 7.731], [8.326, 2.022, 9.161], [4.404, 10.158, 1.042], [10.942, 11.15, 2.926], [10.7, 4.813, 11.168], [5.967, 5.283, 2.678], [7.59, 6.664, 7.538]], "Zr": [[4.875, 9.91, 8.521], [0.565, 2.78, 8.831], [2.786, 2.129, 5.106], [8.545, 7.589, 10.626]]}}, "structure_relaxed_by_dft": {"cubic_cell_side_angstrom": 11.235, "positions_angstrom": {"B": [[9.305, 2.98, 4.86], [6.353, 0.088, 2.447], [3.664, 7.019, 9.411], [3.189, 7.089, 4.81], [9.549, 8.014, 6.406], [0.705, 11.118, 5.501], [0.081, 8.923, 9.448], [8.1, 1.658, 6.686]], "N": [[7.135, 0.244, 1.288], [8.381, 1.944, 5.298], [7.482, 2.469, 7.67], [7.538, 0.943, 10.239], [2.775, 3.074, 9.034], [7.528, 5.104, 8.228]], "O": [[4.348, 0.589, 9.055], [5.374, 10.281, 10.901], [8.936, 6.809, 6.588], [8.052, 3.334, 10.135], [4.896, 4.106, 2.39], [5.46, 6.619, 1.893], [9.524, 0.629, 3.249], [5.363, 3.574, 8.886], [0.076, 7.541, 3.202], [11.208, 5.677, 5.129], [6.318, 6.873, 6.578], [10.34, 3.274, 5.684], [1.171, 1.16, 5.593], [7.482, 4.937, 2.23], [5.699, 2.405, 0.606], [10.682, 8.146, 5.677], [3.776, 1.76, 6.781], [9.961, 4.587, 1.333], [6.726, 0.796, 3.549], [9.236, 3.585, 3.643], [4.498, 8.046, 9.105], [9.669, 5.434, 10.05], [3.136, 9.926, 7.59], [9.928, 1.927, 8.849], [1.003, 8.249, 0.831], [0.871, 0.897, 2.18], [0.681, 10.352, 6.644], [1.913, 7.421, 5.14], [3.751, 7.589, 3.658], [9.656, 7.626, 1.115], [5.656, 4.321, 6.401], [7.757, 7.657, 8.792], [1.787, 0.87, 8.365], [3.984, 8.647, 1.182], [3.859, 5.744, 8.93], [8.286, 2.606, 1.396], [9.028, 9.14, 6.994], [7.996, 10.461, 5.044], [0.303, 10.592, 4.322], [0.133, 3.446, 10.582], [0.707, 5.797, 0.103], [10.409, 8.123, 9.672], [3.154, 1.123, 3.488], [4.111, 4.347, 11.082], [1.745, 3.808, 5.198], [8.461, 0.423, 7.248], [6.038, 5.628, 4.237], [6.446, 9.989, 7.32], [10.669, 9.889, 2.001], [5.234, 10.537, 2.41], [2.816, 6.412, 1.493], [3.092, 11.118, 1.041], [3.05, 2.462, 1.311], [0.488, 4.255, 7.505], [3.916, 6.286, 5.656], [0.99, 9.772, 9.17], [7.384, 5.918, 10.875], [2.548, 7.282, 10.19], [7.822, 9.39, 10.818]], "Si": [[5.465, 5.798, 5.723], [7.038, 10.732, 11.029], [1.801, 6.927, 0.335], [7.918, 10.243, 6.665], [3.961, 4.205, 9.463], [3.359, 1.647, 8.359], [1.693, 10.533, 7.872], [10.927, 8.3, 1.818], [7.21, 1.794, 0.532], [4.017, 7.318, 2.093], [8.2, 0.626, 4.224], [8.082, 4.919, 9.826], [4.421, 3.31, 1.039], [0.346, 4.306, 5.878], [0.358, 7.195, 4.752], [8.741, 3.94, 2.163], [2.508, 1.082, 2.003], [6.476, 3.848, 7.734], [8.324, 1.996, 9.136], [4.41, 10.178, 1.054], [10.966, 11.175, 2.91], [10.726, 4.795, 11.166], [5.99, 5.297, 2.67], [7.613, 6.667, 7.557]], "Zr": [[4.891, 9.924, 8.577], [0.56, 2.782, 8.812], [2.779, 2.154, 5.138], [8.544, 7.575, 10.66]]}}, "notes_on_the_results": {"known_limit": "Over the 6 cells of amorphous Si₆₇B₂₁Zr₁₂ oxynitride with 9% N, 3 of the 45 B atoms have only two neighbours. The learned potential's fast quench often leaves such atoms, so boron's coordination here, and the properties that depend on it, needn't be a real glass's."}, "run_times": ["melt and quench on the learned potential PET-MAD-S 1.6 (with VASP's single points, to correct its pressure), 6 runs (96 to 101 atoms): 3,104 to 10,580 s each on 4 vCPUs (AMD EPYC, Intel Xeon).", "r²SCAN+rVV10 relaxation in VASP, 6 runs (96 to 101 atoms): 316 to 653 s each on 16 vCPUs (AMD EPYC, Intel Xeon).", "r²SCAN response to a field in VASP, 4 runs (96 to 101 atoms): 982 to 2,664 s each on 16 vCPUs (AMD EPYC, Intel Xeon).", "r²SCAN+rVV10 force constants in VASP, 4 runs (96 to 101 atoms): 621 to 698 s each on 16 vCPUs (AMD EPYC).", "r²SCAN+rVV10 elastic constants in VASP, 6 runs (96 to 101 atoms): 832 to 1,410 s each on 16 vCPUs (AMD EPYC, Intel Xeon).", "HSE06 levels in VASP, 4 runs (96 to 101 atoms): 186 to 265 s each on 16 vCPUs (AMD EPYC, Intel Xeon).", "r²SCAN optical spectrum in VASP, 4 runs (96 to 101 atoms): 452 to 648 s each on 16 vCPUs (AMD EPYC).", "r²SCAN response to a field in VASP (again, by damped steps, as the Born charges had missed their sum rule), 3 runs (96 to 101 atoms): 2,540 to 6,896 s each on 16 vCPUs (AMD EPYC)."]}